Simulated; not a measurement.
{"formula": "Np3Rh4P4", "space_group": "Immm", "property": "orbital make-up of the electronic states", "method": {"name": "r²SCAN, with Löwdin's projections of the states", "program": "our DFT code", "known_error": "In our tests on 61 crystals, our DFT code and VASP agreed within 0.05 eV on a centre and 1 point on a share nine times in ten, but another choice of orbitals often changes a share by 10 to 60% of itself, and typically moves a centre by 0.1 eV, or by 0.3 for an early metal's d and 0.7 for a metal's p."}, "notes": ["Our DFT code projects the states on free atoms' orbitals, made orthogonal by Löwdin's method, and our own script averages over energy, so counts and shares are approximate.", "A shell's centre is the mean energy of the middle 80% of its filled states, over all its element's atoms, and its marks are the means around their 10% and 90% points. Its count includes its share of the bonds, so a formally empty shell has one too.", "Energies are from the Fermi level, and states are counted down to −12 eV, or −17 for Np 6d and P 3p. A shell may have gaps between its marks, so its centre is a mean and needn't be a level. Weight in a distant band can pull a mark far out, and the centre too.", "In reality the 5f states of Np are much changed by spin–orbit coupling and by correlation, which are left out, so their figures are only a rough guide.", "Densities of states are of both spins, and are converged to about 5%, except beside narrow peaks and in dips. Those at the Fermi level are averaged over about 0.1 eV, so beside a steep edge they take in its tail.", "The rest of the states lies in shells that aren't named, such as most elements' outer s, or in no orbital, as between the atoms. Most metals' empty p shells aren't projected on, so their neighbours' counts and shares take in part of that weight.", "The d shell of Np is wide enough to take in part of the neighbours' states, so its weight in the filled states and at the Fermi level can be too high.", "The remaining notes are on the crystal's structure and ground state.", "A partly filled 5f shell has several states in r²SCAN, and a calculation can end in one that is up to 0.1 eV per atom above the lowest, with another gap and another ranking of the magnetic orders. In our tests, r²SCAN's volumes for metals with moments on uranium, plutonium or americium ran from 6% too small to 15% too large.", "The ground state's moments on neptunium are the spins alone, without the orbital moments that spin–orbit coupling brings. The real moments on neptunium, and their order, may be quite different, and in many such metals they vanish.", "DFT can miss strong correlation in the 5f bands of neptunium, so the real states at the Fermi level may be quite different.", "r²SCAN can give a metal moments that are too large, or that the real one lacks, and can choose the wrong order."], "caution": "The crystal's structure or ground state is in some doubt; see the notes after the results.", "structure": {"cell": {"a": 3.953, "b": 7.051, "c": 13.335}, "sites": [["Np", "2a", 0, 0, 0], ["Np", "4j", 0.5, 0, 0.382], ["Rh", "8l", 0, 0.3013, 0.3211], ["P", "4h", 0, 0.2225, 0.5], ["P", "4i", 0, 0, 0.2168]], "relaxed_in": "r²SCAN", "starting_structure": "a calculated one from the Open Quantum Materials Database"}, "values": {"filled_shells": {"Np 6d": {"electrons_per_atom": 2.6, "centre_eV": null, "lower_mark_eV": null, "upper_mark_eV": -0.7}, "Np 5f": {"electrons_per_atom": 4.1, "centre_eV": -0.88, "lower_mark_eV": -2.4, "upper_mark_eV": -0.3}, "Rh 4d": {"electrons_per_atom": 8.3, "centre_eV": -2.94, "lower_mark_eV": -5.5, "upper_mark_eV": -1.0}, "P 3p": {"electrons_per_atom": 3.4, "centre_eV": -4.22, "lower_mark_eV": -6.2, "upper_mark_eV": -1.2}}, "states_at_the_fermi_level_per_eV_per_atom": 0.54, "mean_states_per_eV_per_atom_in_ranges_from_the_fermi_level": {"−1.5 to 0 eV": 1.22, "−0.3 to 0 eV": 0.8, "0 to 0.3 eV": 0.62, "0 to 1.5 eV": 0.86}, "shares_at_the_fermi_level_percent": {"Np 5f": 37, "Rh 4d": 28, "Np 6d": 17, "P 3p": 13, "the rest": 5}, "states_at_the_fermi_level_per_eV_per_atom_of_its_element": {"Np 6d": 0.33, "Np 5f": 0.74, "Rh 4d": 0.42, "P 3p": 0.19}}, "ground_state": {"method": "r²SCAN", "program": "our DFT code", "energy_above_hull_meV_per_atom": 37, "magnetic_order": "ferrimagnetic"}, "notes_on_the_results": {"notes": ["Part of Np 6d lies far down, among the s bands, which pull its lower mark down to −9.8 eV, and can pull its centre too, which comes out at −3.65 eV, so neither is given as a value.", "Within 1.5 eV of the Fermi level the density of states, per eV and atom and averaged over about 0.1 eV, is highest (1.55) at −1.00 eV. Within 1.5 eV of the Fermi level it is lowest (0.46) at +0.50 eV.", "The remaining notes are on the crystal's structure and ground state.", "A distortion to a lower symmetry strains the crystal by up to 1.0% and shifts atoms by up to 0.05 Å, which is averaged out in the structure that is given."]}, "run_times": {"this_property": ["Our DFT code, r²SCAN single point with density of states (22 atoms, 9×9×9 k-mesh, 17×17×17 k-mesh for the density of states, spin-polarised): 34 min on 16 vCPUs (Intel Xeon)."]}}